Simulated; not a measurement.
{"formula": "FeCo5", "space_group": "P4/mmm", "property": "electric field gradients and quadrupole couplings", "method": {"name": "r²SCAN", "program": "dft", "known_error": "In our tests on 74 crystals, none a known magnet or with a U, 83 quadrupole couplings lay typically 10% from the measured ones, but small ones can be far off, and in four salts with nearly degenerate d orbitals Fe's Mössbauer splittings were mostly 1.6 to 3 times too large."}, "notes": ["The gradients are for atoms at rest. Vzz is the tensor's principal value of largest size. A coupling is the size of eQVzz/h, for the isotope's tabulated quadrupole moment Q (Stone, IAEA, INDC(NDS)-0833, 2021). A site's number counts its element's sites in the structure's order.", "The gradients are those of the magnetic state, whose order, uneven filling of the orbitals or slight distortion can give a site a gradient or an asymmetry that the structure's symmetry forbids. Where it makes a site's atoms differ, the largest is given. An NQR line leaves out the hyperfine field of that order, which would split it.", "The remaining notes are on the crystal's structure and ground state.", "r²SCAN puts the magnetic metals Cr, Fe and Co too low in energy beside many of their compounds, so one that has been made can seem unstable, most of all where that element is among its competing phases.", "r²SCAN can give a metal moments that are too large, or that the real one lacks, and can choose the wrong order."], "caution": "Some of these results are doubtful; see the notes after them.", "values": {"sites": {"Fe": {"Vzz_1e21_V_per_m2": 2.07, "asymmetry": 0.0}, "Co1": {"Vzz_1e21_V_per_m2": -0.37, "asymmetry": 0.0, "Vzz_axis": "along c", "isotope": "59Co", "quadrupole_coupling_size_MHz": 3.73, "highest_NQR_line_MHz": 0.8}, "Co2": {"Vzz_1e21_V_per_m2": 0.66, "asymmetry": 0.0, "Vzz_axis": "along c", "isotope": "59Co", "quadrupole_coupling_size_MHz": 6.69, "highest_NQR_line_MHz": 1.43}, "Co3": {"Vzz_1e21_V_per_m2": -2.29, "asymmetry": 0.0, "Vzz_axis": "along c", "isotope": "59Co", "quadrupole_coupling_size_MHz": 23.3, "highest_NQR_line_MHz": 4.99}}}, "structure": {"cell": {"a": 2.479, "c": 10.73}, "sites": [["Fe", "1a", 0, 0, 0], ["Co", "1d", 0.5, 0.5, 0.5], ["Co", "2g", 0, 0, 0.3357], ["Co", "2h", 0.5, 0.5, 0.1751]], "relaxed_in": "r²SCAN", "starting_structure": "a calculated one from the Alexandria database"}, "ground_state": {"method": "r²SCAN", "program": "dft", "energy_above_hull_meV_per_atom": 74, "magnetic_order": "ferromagnetic"}, "notes_on_the_results": {"notes": ["At Co1, a coarser mesh of k-points changes the gradient by 6%.", "By Löwdin's projections, Co1's d orbitals hold 7.75 electrons, and dxy + dx²−y² − (dxz + dyz)/2 − dz² is −0.02, with z along the axis of Vzz; Co2's d orbitals hold 7.77 electrons, and dxy + dx²−y² − (dxz + dyz)/2 − dz² is +0.03, with z along the axis of Vzz; Co3's d orbitals hold 7.77 electrons, and dxy + dx²−y² − (dxz + dyz)/2 − dz² is −0.07, with z along the axis of Vzz. These counts move charge from anions to cations, so they compare only between sites with like neighbours, and to about 0.03 electron. A positive imbalance makes Vzz more positive, but uneven p orbitals, which aren't counted, often outweigh it.", "At Fe, a coarser mesh of k-points may change the gradient by up to a quarter, or by 0.04 × 10²¹ V/m² where it is small.", "The remaining notes are on the crystal's structure and ground state.", "Another structure of this formula, one from Alexandria in space group Cmmm, lies 14 meV per atom below the crystal."]}, "run_times": {"this_property": ["r²SCAN single point with electric field gradients, 2 runs (6 atoms, spin-polarised): 32 s (2,704 k-points) and 60 s (5,760 k-points) on 16 vCPUs (AMD EPYC).", "r²SCAN single point (6 atoms, 1,350 k-points, spin-polarised): 64 s on 4 vCPUs (AMD EPYC).", "Together these used 29 vCPU-minutes."]}}